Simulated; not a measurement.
{"formula": "Rb2Sr(SeO4)2", "space_group": "R-3m", "property": "band gap under pressure", "method": {"name": "r²SCAN, from cells of slightly less and more volume with the shape and atoms relaxed, at 0 K", "program": "dft", "known_error": "In our tests of r²SCAN on nine mostly stiff crystals without moments, the gap's dE/d ln V was on average 1.0 eV from the measured one and its dE/dP 7 meV per GPa, though a soft crystal's error per GPa can be many times that."}, "notes": ["The remaining notes are on the crystal's structure and ground state.", "The gap in r²SCAN is typically 20 to 30% too narrow, by our tests."], "structure": {"cell": {"a": 5.756, "c": 22.013}, "sites": [["Rb", "6c", 0, 0, 0.1985], ["Sr", "3a", 0, 0, 0], ["Se", "6c", 0, 0, 0.3974], ["O", "6c", 0, 0, 0.323], ["O", "18h", 0.1564, 0.8436, 0.5778]], "relaxed_in": "r²SCAN", "starting_structure": "a calculated one from the Materials Cloud three-dimensional crystals database, as copied in the data set Massive Atomic Diversity"}, "values": {"gap_slope_with_pressure_meV_per_GPa": 57.8, "gap_slope_with_log_volume_eV": -2.42, "least_direct_gap_slope_with_log_volume_eV": -2.42, "hydrostatic_bulk_modulus_GPa": 41.9}, "ground_state": {"method": "r²SCAN", "program": "dft", "energy_above_hull_meV_per_atom": 0, "band_gap_eV": 4.79, "magnetic_order": "none"}, "notes_on_the_results": {"notes": ["With 2% less and more volume (steps of 0.02 in ln V), and the shape and atoms relaxed, the pressure changes by +0.89 and −0.78 GPa, which is a bulk modulus of 41.9 GPa. Each 1% of volume changes a by 0.33% and c by 0.35%.", "The r²SCAN gap changes by +49 meV when squeezed and by −48 meV when stretched, so dE/d ln V is −2.42 eV and dE/dP is 57.8 meV per GPa.", "The gap stays direct, so the least direct gap has nearly the same slope."]}, "run_times": {"this_property": ["r²SCAN relaxation in a fixed cell, 5 runs (13 atoms, 196 k-points): from 7 s (1 step) to 11 s (3 steps) on 16 vCPUs (AMD EPYC), summing to 49 s.", "r²SCAN single point with band energies, 3 runs (13 atoms, bands at 26 k-points): from 13 s (50 k-points) to 13 s (49 k-points) on 4 vCPUs (AMD EPYC), summing to 39 s.", "Together these used 16 vCPU-minutes."]}}